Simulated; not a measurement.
{"formula": "Rb3Er(PO4)2", "space_group": "P-3m1", "property": "refractive index and optical absorption", "method": {"name": "r²SCAN by independent particles, moved to HSE06's gap, without excitons, local fields, phonons or spin–orbit coupling", "program": "our DFT code"}, "notes": ["The 4f electrons of Er are held in the core, so every transition from or to them is missing, and the real crystal can absorb light below these onsets.", "The onsets share the error of HSE06's gap. In our tests on 19 crystals other than halides to which it gave over 6 eV, HSE06 missed the measured gap, mostly an edge of absorption, by 0.65 eV on average, and was usually too narrow.", "Coordinates of k are in the reciprocal axes of the conventional cell.", "The remaining notes are on the crystal's structure and ground state.", "Er is calculated as trivalent, with its 4f electrons held in the core, so their moment and levels are left out. Its PAW file is pslibrary's, regenerated with an added f projector that was set by agreement with VASP.", "The gap in r²SCAN is usually too narrow, but the 4f levels that are left out, above all Pr's and Tb's, can really lie inside a wide gap, and make the real one narrower still."], "values": {"refractive_index_at_long_wavelengths": 1.62, "electronic_permittivity": 2.62, "refractive_index_at_589_nm": 1.63, "refractive_index_at_589_nm_by_polarisation": {"across c": 1.64, "along c": 1.62}, "birefringence_at_long_wavelengths": 0.011, "birefringence_at_589_nm": 0.011, "abbe_number": 69, "onset_of_direct_absorption_at_1_per_μm_eV": 7.38, "onset_above_band_gap_eV": 0.83, "onset_of_direct_absorption_at_10_per_μm_eV": 7.83, "direct_absorption_at_589_nm_per_μm": 0, "efficiency_of_an_ideal_solar_cell_0.5_μm_thick_by_direct_absorption_percent": 0.0}, "structure": {"cell": {"a": 5.669, "c": 8.073}, "sites": [["Rb", "1a", 0, 0, 0], ["Rb", "2d", "1/3", "2/3", 0.2485], ["Er", "1b", 0, 0, 0.5], ["P", "2d", "1/3", "2/3", 0.7241], ["O", "2d", "1/3", "2/3", 0.9116], ["O", "6i", 0.1848, 0.8152, 0.6577]], "relaxed_in": "r²SCAN", "starting_structure": "a calculated one from the Open Quantum Materials Database"}, "ground_state": {"method": "r²SCAN", "program": "our DFT code", "energy_above_hull_meV_per_atom": 0, "magnetic_order_without_4f_moments": "none"}, "notes_on_the_results": {"notes": ["Every transition is moved up by 0.99 eV, which makes the least direct gap 6.72 eV, as in HSE06. The band gap in HSE06 is 6.55 eV, and without phonons nothing is absorbed between the two.", "The transition across r²SCAN's least direct gap, at a point near k = (0, 0, 0.05), is weak: its Kane energy 2|p|²/m is 0.04 eV, as a mean over polarisations (0.06 across c and 0.00 along c). That is summed over the 2 transitions within about 0.03 eV of the lowest. The first transition at that point whose mean Kane energy is 1 eV or more lies 0.67 eV higher.", "Direct absorption that is under 1 per μm, but can still matter in a thick piece, begins at the least direct gap of 6.72 eV.", "Some polarisation reaches 1 per μm at 7.37 eV, and at 7.73 eV all of them do, a spread of 0.36 eV. By axis, it is first reached at 7.37 eV across c and 7.73 eV along c.", "Up to 14 eV, the mean ε₂, smoothed, has peaks of 2.2 at 8.5 eV, 2.6 at 9.9 eV and 3.2 at 11.4 eV."], "on_the_method": {"known_error": "We have no test with 4f electrons held in the core, and in our tests on 54 other crystals with direct gaps over 1.2 eV, it missed the refractive index measured below the gap by 3% on average."}}, "run_times": {"this_property": ["Our DFT code, HSE06 single point with band energies (14 atoms, 36 k-points, bands at 4 k-points): 50 s on 16 vCPUs (AMD EPYC).", "Our DFT code, r²SCAN single point with independent-particle optics, 2 runs (14 atoms, 100 k-points): 13 s (1 k-point for the optics, 37 empty bands) and 3.9 min (55 empty bands) on 4 vCPUs (AMD EPYC).", "Together these used 30 vCPU-minutes."]}}